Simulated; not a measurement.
{"formula": "Ba3S4I2", "space_group": "C2/c", "property": "band gap", "method": {"name": "HSE06, without phonons or spin–orbit coupling, but for the values that name the coupling", "program": "dft", "known_error": "In our tests on 150 semiconductors to which it gave 1 to 4 eV, HSE06 missed the measured gap by 0.3 eV on average, and was up to about 1 eV too narrow in ionic ones."}, "notes": ["The change that spin–orbit coupling makes to the gap is from HSE06 made self-consistent with it.", "Coordinates of k are in the reciprocal axes of the conventional cell."], "structure": {"cell": {"a": 14.568, "b": 10.126, "c": 8.216, "beta": 101.91}, "sites": [["Ba", "4e", 0, 0.1776, 0.25], ["Ba", "8f", 0.1725, 0.4114, 0.7408], ["S", "8f", 0.0335, 0.4078, 0.9959], ["S", "8f", 0.2014, 0.2901, 0.4001], ["I", "8f", 0.1328, 0.0983, 0.9239]], "relaxed_in": "r²SCAN+rVV10", "starting_structure": "a calculated one from the Open Quantum Materials Database"}, "values": {"band_gap_eV": 3.25, "gap_type": "indirect", "valence_top_at": "Γ", "conduction_bottom_at": "zone-boundary point k = (0.5, 0.5, −0.5)", "least_direct_gap_eV": 3.33, "least_direct_gap_at": "zone-boundary point k = (0.5, 0.5, −0.5)", "band_gap_with_spin_orbit_eV": 3.24, "least_direct_gap_with_spin_orbit_eV": 3.32}, "ground_state": {"method": "r²SCAN+rVV10", "program": "dft", "energy_above_hull_meV_per_atom": 0, "band_gap_eV": 2.47, "band_gap_with_spin_orbit_eV": 2.46, "magnetic_order": "none"}, "run_times": {"this_property": ["HSE06 single point with band energies (18 atoms, 18 k-points, bands at 4 k-points): 25 s on 32 vCPUs (AMD EPYC).", "HSE06 single point with band energies (18 atoms, 9 k-points, bands at 1 k-point): 21 s on 16 vCPUs (AMD EPYC).", "HSE06+SOC single point with band energies (18 atoms, 9 k-points, bands at 1 k-point): 68 s on 32 vCPUs (AMD EPYC).", "Together these used 55 vCPU-minutes."]}}